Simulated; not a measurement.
{"formula": "Zr4NiCu", "space_group": "Cmmm", "property": "plasma frequency and Fermi velocity", "method": {"name": "r²SCAN", "program": "The DFT code and BoltzTraP2 26.3.1", "known_error": "In our tests on 28 metals, its plasma frequencies missed the measured ones by 13% in the median and were mostly too high, most of all in the magnets Fe and FeSn, at 1.7 and 2.6 times the measured."}, "notes": ["BoltzTraP2 interpolated the bands from 2808 irreducible k-points. The sums over the Fermi surface are at 300 K, without spin–orbit coupling. The plasma frequency is Drude's, unscreened. All electrons are taken to have one mean free path λ, which isn't calculated. Correlations that make electrons heavier are left out.", "These are the figures of the magnetic order that is given, and can change much with that order.", "The remaining notes are on the crystal's structure and ground state.", "r²SCAN can give a metal moments that are too large, or that the real one lacks, and can choose the wrong order."], "caution": "The crystal's structure or ground state is in some doubt; see the notes after the results.", "values": {"plasma_frequency_eV": 3.3, "rms_fermi_velocity_1e5_m_per_s": 3.78, "resistivity_times_mean_free_path_1e-16_ohm_m2": 18.4, "lowest_plasma_frequency_eV": 3.18, "highest_plasma_frequency_eV": 3.4, "resistivity_times_mean_free_path_along_best_axis_1e-16_ohm_m2": 17.6, "resistivity_times_mean_free_path_along_worst_axis_1e-16_ohm_m2": 19.0}, "structure": {"cell": {"a": 4.543, "b": 10.995, "c": 4.545}, "sites": [["Zr", "4i", 0, 0.3481, 0], ["Zr", "4j", 0, 0.1524, 0.5], ["Ni", "2a", 0, 0, 0], ["Cu", "2c", 0.5, 0, 0.5]], "relaxed_in": "r²SCAN", "starting_structure": "a calculated one from the Open Quantum Materials Database"}, "ground_state": {"method": "r²SCAN", "program": "dft", "energy_above_hull_meV_per_atom": 37, "magnetic_order": "antiferromagnetic"}, "notes_on_the_results": {"notes": ["The plasma frequency is 3.40 eV along c, 3.33 along b and 3.18 along a, with a root mean square of 3.30. On their own k-mesh, these sums have 0.55 states per eV and atom at the Fermi level.", "The resistivity times λ is 17.6 × 10⁻¹⁶ Ω m² along b, 18.5 along c and 19.0 along a, with a harmonic mean of 18.4.", "The remaining notes are on the crystal's structure and ground state.", "Another structure of this formula, one from Alexandria in space group P4/mcc, lies 30 meV per atom below the crystal."]}, "run_times": {"this_property": ["r²SCAN single point with band energies, 16 runs (12 atoms, 432 k-points, spin-polarised): from 23 s (bands at 75 k-points) to 2.6 min (bands at 320 k-points) on 16 vCPUs, summing to 19 min.", "BoltzTraP2, band interpolation and Boltzmann transport, 5 runs (12 atoms, 16 bands): from 5 s (75 irreducible k-points) to 50 s (2,808 irreducible k-points) on 4 vCPUs (AMD EPYC), summing to 76 s.", "Together these used 5.2 vCPU-hours."]}}